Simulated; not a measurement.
{"formula": "Zr2Pd2GaSb", "space_group": "I-42d", "property": "elastic stiffness", "method": {"name": "r²SCAN, from the stresses under strains of about 1% with the atoms relaxed, at 0 K", "program": "dft", "known_error": "In our tests of r²SCAN on semiconductors and insulators without moments, the bulk modulus was typically 6% from the measured one (167 crystals), and the shear modulus 4%, mostly too high (57)."}, "notes": ["The constants are the independent ones, in Voigt's notation, with x along a and y in the plane of a and b.", "The first three moduli are a polycrystal's, as Hill's means of Reuss's and Voigt's bounds, and they give the sound speeds and the Debye temperature. The hydrostatic bulk modulus is a single crystal's, in the limit of zero pressure. The minimum conductivity is Cahill's estimate of what vibrations alone would carry in the same solid fully disordered, at high temperature, and isn't the crystal's.", "An elastically stable crystal can still have unstable vibrations.", "The values leave out spin–orbit coupling.", "The remaining notes are on the crystal's structure and ground state.", "In an intermetallic compound, boride, carbide or silicide of a transition metal, the gap in r²SCAN can be too wide as well as too narrow."], "structure": {"cell": {"a": 6.266, "c": 12.507}, "sites": [["Zr", "8c", 0, 0, 0.2441], ["Pd", "8d", 0.246, 0.25, 0.125], ["Ga", "4a", 0, 0, 0], ["Sb", "4b", 0, 0, 0.5]], "relaxed_in": "r²SCAN", "starting_structure": "a calculated one from the Open Quantum Materials Database"}, "values": {"bulk_modulus_GPa": 130, "shear_modulus_GPa": 57.9, "young_modulus_GPa": 151, "poisson_ratio": 0.31, "elastically_stable": true, "elastic_constants_GPa": {"C11": 192, "C12": 101, "C13": 99.9, "C33": 189, "C44": 68.5, "C66": 68.5}, "density_g_per_cm3": 7.94, "hydrostatic_bulk_modulus_GPa": 130, "bulk_modulus_bounds_GPa": [130, 130], "shear_modulus_bounds_GPa": [56.7, 59.1], "universal_anisotropy_index": 0.21, "bulk_over_shear_modulus": 2.25, "young_moduli_along_x_y_z_GPa": [122, 122, 120], "linear_compressibilities_along_x_y_z_per_TPa": [2.51, 2.51, 2.64], "longitudinal_sound_speed_km_per_s": 5.12, "transverse_sound_speed_km_per_s": 2.7, "mean_sound_speed_km_per_s": 3.02, "debye_temperature_K": 329, "minimum_lattice_thermal_conductivity_W_per_m_K": 0.78}, "ground_state": {"method": "r²SCAN", "program": "dft", "energy_above_hull_meV_per_atom": 0, "magnetic_order": "none"}, "run_times": {"this_property": ["r²SCAN relaxation in a fixed cell for the elastic constants, 4 runs (12 atoms, 200 k-points, 4 steps): 31 to 51 s each on 16 vCPUs (AMD EPYC), summing to 2.8 min."]}}